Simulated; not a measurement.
{"formula": "RbPbCuCl6", "space_group": "C2", "property": "effective masses", "method": {"name": "r²SCAN+rVV10 without spin–orbit coupling or phonons, as the bare bands' conductivity masses, averaged over each edge's carriers at 300 K", "program": "The DFT code and BoltzTraP2 26.3.1"}, "notes": ["A carrier's mass is the harmonic mean over directions.", "The distance to the next band is the least at one k-point, among the states within 0.1 eV of the edge.", "The moments are held in their order, which a real crystal may have lost at 300 K. Another order, even of nearly the same energy, can halve or double a heavy mass.", "Values are capped at 50 mₑ. A heavier mass is only rough, and the interpolation's noise can make it far too light.", "The remaining notes are on the crystal's structure and ground state.", "r²SCAN binds monovalent Cu in halides too weakly against divalent Cu and the metal, by 0.3 to 0.5 eV for each Cu atom in our tests against measurement. So it makes the real CuCl, CuBr and CuI unstable, and halides with less Cu too stable.", "A non-collinear magnetic order, of which none was calculated, may be lower.", "Without a U, the gap in r²SCAN+rVV10 of a compound with moments on an open d shell can be several times too narrow.", "r²SCAN+rVV10 can choose the wrong magnetic order, or give one to a crystal that really has none."], "caution": "Some of these results are doubtful; see the notes after them.", "values": {"electron_mass_mₑ": 38, "electron_masses_by_direction_mₑ": {"at 9° from the normal to the ab plane": 21, "along b": 44, "at 9° from a": "over 50"}, "electron_density_of_states_mass_mₑ": 13, "effective_density_of_conduction_states_at_300_K_per_cm3": 1.1e+21, "distance_to_the_next_conduction_band_of_its_spin_eV": 0.32, "hole_mass_mₑ": 8.9, "hole_masses_by_direction_mₑ": {"at 16° from [101]": 5.8, "at 19° from [10−1]": 11, "along b": 14}, "hole_density_of_states_mass_mₑ": 6.8, "effective_density_of_valence_states_at_300_K_per_cm3": 4.4e+20, "distance_to_the_next_valence_band_of_its_spin_eV": 0.45}, "structure": {"cell": {"a": 7.293, "b": 10.769, "c": 6.95, "beta": 98.71}, "sites": [["Rb", "2a", 0, 0, 0], ["Pb", "2b", 0, 0.3562, 0.5], ["Cu", "2b", 0, 0.7111, 0.5], ["Cl", "4c", 0.1196, 0.5645, 0.7176], ["Cl", "4c", 0.202, 0.2239, 0.7686], ["Cl", "4c", 0.1821, 0.8584, 0.67]], "relaxed_in": "r²SCAN+rVV10", "starting_structure": "a calculated one from the Alexandria database"}, "ground_state": {"method": "r²SCAN+rVV10", "program": "dft", "energy_above_hull_meV_per_atom": 108, "magnetic_order": "antiferromagnetic"}, "notes_on_the_results": {"notes": ["Electrons: 20.6 mₑ at 9° from the normal to the ab plane, 44.0 along b and 130 at 9° from a, with a harmonic mean of 38.1. Their density-of-states mass, with all bands and valleys, is 12.5 mₑ. At the edge's own wavevector, the next band of its spin lies 0.45 eV higher. Among the states within 0.1 eV of the edge, that vertical distance falls to about 0.32 eV.", "The gap of these bands, 0.36 eV, is well under HSE06's, 0.93, but HSE06 can overstate the gaps of such compounds, so either may be the nearer.", "The magnetic cell is twice as large as the crystal's primitive cell. That folds the bands, so the next band can be the same one, brought from another wavevector.", "The remaining notes are on the crystal's structure and ground state.", "The crystal's relaxation moved far from the starting structure."], "on_the_method": {"known_error": "We have no test on magnets or on bands as narrow as its electrons' and holes', whose masses depend strongly on the functional, and whose real carriers often hop as small polarons."}}, "run_times": {"this_property": ["r²SCAN+rVV10 single point with band energies, 4 runs (18 atoms, 72 k-points, spin-polarised): from 47 s (bands at 39 k-points) to 5.1 min (bands at 320 k-points) on 16 vCPUs, summing to 11 min.", "BoltzTraP2, band interpolation and Boltzmann transport (18 atoms, 6 bands, 203 irreducible k-points): 3 s on 4 vCPUs (AMD EPYC).", "Together these used 2.8 vCPU-hours."]}}